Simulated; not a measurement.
{"formula": "Sr2NiTeO6", "space_group": "C2/m", "property": "magnetic ordering temperature, exchange couplings and magnons", "method": {"name": "r²SCAN+U (U = 2.4 eV on Ni) fit to collinear orders' energies, with a classical Monte Carlo", "program": "The DFT code and UppASD 6.0.2", "known_error": "On oxides and fluorides with a U it was mostly too low, and came within a quarter of the measured ordering temperature for 7 of 9 in our first test but only 1 of 11 in a second, where it gave 0.1 to 2 times the measured one, and it was far too high for a ferromagnetic iodide."}, "notes": ["The couplings are from the energies of collinear orders, with the relaxed crystal held. 18 runs were made, in cells of up to 40 atoms. The k-meshes have 16 to 36 points.", "The magnons are from linear spin-wave theory without anisotropy.", "The Curie–Weiss temperature is much rougher than an ordering temperature, and can have the wrong sign where couplings compete.", "A coupling's neighbours are the number of such pairs that an atom of its first site has, on average.", "With the same couplings, quantum spins S would have mean-field and Curie–Weiss temperatures (S + 1)/S times as large as these classical ones.", "With a U the couplings and magnons may still be too strong. Classical spins order too low, which can hide that in the temperature.", "The values leave out spin–orbit coupling.", "The remaining notes are on the crystal's structure and ground state.", "In our tests on oxides of divalent Mn or Ni, the gap in r²SCAN with a U was mostly too narrow, by up to 1.8 eV.", "r²SCAN+U can choose the wrong magnetic order, or give one to a crystal that really has none."], "caution": "Some of these results are doubtful; see the notes after them.", "values": {"neel_temperature_K": 23, "mean_field_temperature_K": 45, "curie_weiss_temperature_K": -103, "model_keeps_the_order": true, "magnon_bandwidth_meV": 20, "fastest_magnon_speed_km_per_s": 12, "slowest_magnon_speed_km_per_s": 3.0, "mean_spins_with_what_they_induce_μB": {"Ni": 2.0}, "chief_couplings": [{"pair": "Ni–Ni", "distance_Å": 5.59, "neighbours": 2, "spins": "opposed", "J_meV": -2.98}, {"pair": "Ni–Ni", "distance_Å": 5.59, "neighbours": 8, "spins": "half opposed", "J_meV": -2.12}, {"pair": "Ni–Ni", "distance_Å": 5.65, "neighbours": 2, "spins": "opposed", "J_meV": -2.38}, {"pair": "Ni–Ni", "distance_Å": 7.88, "neighbours": 2, "spins": "parallel", "J_meV": 0.16}, {"pair": "Ni–Ni", "distance_Å": 7.94, "neighbours": 4, "spins": "parallel", "J_meV": 0.17}]}, "measured": ["The measured magnetic order is antiferromagnetic, at 2 K, by magnetometry, on a nanocrystalline powder (Bijelić et al., Molecules, 2020).", "The measured Néel temperature is 35 K, from the maximum of the susceptibility, on a nanocrystalline powder (Bijelić et al., Molecules, 2020).", "A real order can be non-collinear, or repeat over a longer distance than any of the few arrangements that are calculated.", "Measured on Sr2NiTeO6 (phase not stated): Curie-Weiss temperature -210 K (nanostructure, nanocrystalline sample, magnetic susceptibility).", "Measured: Néel temperature 35 K (monoclinic double perovskite, powder)."], "structure": {"cell": {"a": 9.681, "b": 5.584, "c": 5.648, "beta": 125.54}, "sites": [["Sr", "4i", 0.2503, 0, 0.7475], ["Ni", "2a", 0, 0, 0], ["Te", "2d", 0, 0.5, 0.5], ["O", "4i", 0.2596, 0, 0.2026], ["O", "8j", 0.0303, 0.258, 0.2915]], "relaxed_in": "r²SCAN+U (U = 2.4 eV on Ni)", "starting_structure": "a calculated one from the Materials Project"}, "ground_state": {"method": "r²SCAN+U", "program": "dft", "energy_above_hull_meV_per_atom": 0, "magnetic_order": "antiferromagnetic"}, "notes_on_the_results": {"notes": ["They are fitted to E = −Σ J e·e over pairs of unit vectors, so a positive J favours parallel spins. There are 6 couplings, out to 7.9 Å, which take in those of longer bonds. The fit misses the energies by 0.08 meV per spin, where those energies span 19 meV per spin.", "All of one atom's couplings add up to: Ni +11.7 meV. In such a sum each counts as positive where it favours this order. In the model, parallel spins lie 19 meV per spin above this order, with the structure held.", "In the model this order is stable against every small turn, so no spiral, canting or other order lies lower.", "Couplings that oppose this order cancel 42% of those that favour it. The Monte Carlo's figure is sensitive to errors in that share."]}, "run_times": {"this_property": ["r²SCAN+U single point, 12 runs (spin-polarised): from 13 s (20 atoms, 36 k-points) to 47 s (40 atoms, 16 k-points) on 16 vCPUs, summing to 4.9 min.", "r²SCAN+U single point, 6 runs (20 atoms, spin-polarised): from 19 s to 49 s (both of those: 36 k-points) on 4 vCPUs, summing to 3.0 min.", "UppASD, classical Heisenberg Monte Carlo temperature scan with the model's ground state and spin waves (2 spins and 18 couplings per cell, supercells of some thousands of spins): 17 s on 16 vCPUs (AMD EPYC).", "Together these used 95 vCPU-minutes."]}}